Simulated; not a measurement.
{"formula": "CsCu2TcCl8", "space_group": "C2/m", "property": "band gap", "method": {"name": "HSE06, without phonons or spin–orbit coupling", "program": "dft", "known_error": "In our tests HSE06 and r²SCAN disagreed on which magnets are half-metals, as on Co₂MnSi and Co₂FeSi, and we have no test of one spin's gap against measurement."}, "notes": ["HSE06 exaggerates a metal's splitting of the spins, and can make a half-metal of one that really has no such gap, or no moments.", "The calculation keeps the crystal's symmetry, so it could miss a gap that needs orbitals or charges to order, or atoms to pair.", "Spin–orbit coupling, which is left out, can open a gap in a partly filled 4d or 5d shell.", "The remaining notes are on the crystal's structure and ground state.", "r²SCAN binds monovalent Cu in halides too weakly against divalent Cu and the metal, by 0.3 to 0.5 eV for each Cu atom in our tests against measurement. So it makes the real CuCl, CuBr and CuI unstable, and halides with less Cu too stable.", "Without a U, r²SCAN+rVV10 can turn an insulating oxide or halide with moments into a metal.", "r²SCAN+rVV10 can give a metal moments that are too large, or that the real one lacks, and can choose the wrong order."], "caution": "Some of these results are doubtful; see the notes after them.", "values": {"band_gap_eV": 0.0, "gap_of_one_spin_eV": 3.33}, "structure": {"cell": {"a": 9.833, "b": 6.762, "c": 9.602, "beta": 97.24}, "sites": [["Cs", "2a", 0, 0, 0], ["Cu", "4i", 0.3584, 0, 0.6989], ["Tc", "2c", 0, 0, 0.5], ["Cl", "4i", 0.2388, 0, 0.4869], ["Cl", "4i", 0.3326, 0, 0.9176], ["Cl", "8j", 0.0249, 0.2441, 0.6779]], "relaxed_in": "r²SCAN+rVV10", "starting_structure": "a calculated one from the Alexandria database"}, "ground_state": {"method": "r²SCAN+rVV10", "program": "dft", "energy_above_hull_meV_per_atom": 78, "band_gap_eV": 0.0, "magnetic_order": "ferromagnetic", "kind_of_order_is_decided_in_this_method": false}, "notes_on_the_results": {"notes": ["It is a half-metal in HSE06: the majority spin has a gap of 3.33 eV, with the Fermi level about 1.3 eV above the gap's lower edge.", "HSE06's state is the lower of two that were found with the d or f orbitals filled differently, by 7 meV per atom.", "In r²SCAN+rVV10 it is a half-metal too.", "The remaining notes are on the crystal's structure and ground state.", "The magnetic order is undecided, since the lowest states are too close to rank with confidence.", "The ground state's Fermi level lies about 0.2 eV below a gap of about 0.4 eV, with 1 hole between them for every 12 atoms."]}, "run_times": {"this_property": ["HSE06 single point with band energies (12 atoms, 48 k-points, bands at 8 k-points, spin-polarised): 93 s on 16 vCPUs (Intel Xeon).", "HSE06 single point with band energies (12 atoms, 48 k-points, bands at 8 k-points, spin-polarised): 80 s on 32 vCPUs (Intel Xeon).", "PBEsol+U single point, 6 runs (12 atoms, 9 k-points, spin-polarised): 7 to 11 s each on 4 vCPUs (Intel Xeon), summing to 55 s.", "PBEsol+U search for the lowest filling of the orbitals (12 atoms, 9 k-points, spin-polarised, light settings): 18 s on 4 vCPUs (Intel Xeon).", "Together these used 72 vCPU-minutes."]}}